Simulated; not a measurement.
{"formula": "Rb3Ag2MgBr9", "space_group": "P-3m1", "property": "electric field gradients and quadrupole couplings", "method": {"name": "r²SCAN+rVV10", "program": "dft", "known_error": "In our tests on 74 crystals, 83 quadrupole couplings of various elements lay typically 10% from the measured ones, and within 25% four times in five, though small ones can be far off."}, "notes": ["The gradients are for atoms at rest. Vzz is the tensor's principal value of largest size. A coupling is the size of eQVzz/h, for the isotope's tabulated quadrupole moment Q (Stone, IAEA, INDC(NDS)-0833, 2021). A site's number counts its element's sites in the structure's order."], "caution": "Some of these results are doubtful; see the notes after them.", "values": {"sites": {"Rb1": {"Vzz_1e21_V_per_m2": -0.36, "asymmetry": 0.0, "isotope": "87Rb", "quadrupole_coupling_size_MHz": 1.15, "highest_NQR_line_MHz": 0.577}, "Rb2": {"Vzz_1e21_V_per_m2": 0.23, "asymmetry": 0.0, "isotope": "87Rb", "quadrupole_coupling_size_MHz": 0.729, "highest_NQR_line_MHz": 0.365}, "Ag": {"Vzz_1e21_V_per_m2": -0.42, "asymmetry": 0.0}, "Mg": {"Vzz_1e21_V_per_m2": -0.09, "asymmetry": 0.0, "isotope": "25Mg", "quadrupole_coupling_size_MHz": 0.409, "highest_NQR_line_MHz": 0.123}, "Br1": {"Vzz_1e21_V_per_m2": 50.4, "asymmetry": 0.02, "Vzz_axis": "towards a neighbouring Ag", "isotope": "79Br", "quadrupole_coupling_size_MHz": 376, "highest_NQR_line_MHz": 188}, "Br2": {"Vzz_1e21_V_per_m2": 27.3, "asymmetry": 0.02, "Vzz_axis": "along its bonds to Ag and Mg", "isotope": "79Br", "quadrupole_coupling_size_MHz": 204, "highest_NQR_line_MHz": 102}}}, "structure": {"cell": {"a": 7.524, "c": 9.25}, "sites": [["Rb", "1a", 0, 0, 0], ["Rb", "2d", "1/3", "2/3", 0.3398], ["Ag", "2d", "1/3", "2/3", 0.8353], ["Mg", "1b", 0, 0, 0.5], ["Br", "3e", 0.5, 0, 0], ["Br", "6i", 0.1647, 0.8353, 0.6656]], "relaxed_in": "r²SCAN+rVV10", "starting_structure": "a calculated one from the Alexandria database"}, "ground_state": {"method": "r²SCAN+rVV10", "program": "dft", "energy_above_hull_meV_per_atom": 38, "magnetic_order": "none"}, "notes_on_the_results": {"notes": ["By Löwdin's projections, Br1's p orbital along the axis of Vzz holds 1.56 electrons, and the two across it 1.96 each on average; Br2's p orbital along the axis of Vzz holds 1.76 electrons, and the two across it 1.95 each on average. These counts move charge from anions to cations, so they compare only between sites with like neighbours, and to about 0.03 electron. In our tests such counts followed large changes of a gradient, but not always those of about 10%.", "At Rb1, Rb2, Ag and Mg, a coarser mesh of k-points may change the gradient by up to a quarter, or by 0.04 × 10²¹ V/m² where it is small.", "The remaining notes are on the crystal's structure and ground state.", "The ground state's Fermi level lies about 0.3 eV below a gap of about 2.6 eV, with 2 holes between them for every 15 atoms.", "By the formula's charges, there are holes on its Ag or its anions, which r²SCAN+rVV10 may spread too far. So the real crystal may have moments or a gap, as most other salts with such holes do in our calculations."]}, "run_times": {"this_property": ["r²SCAN+rVV10 single point with electric field gradients, 2 runs (15 atoms): 14 s (288 k-points) and 23 s (525 k-points) on 16 vCPUs (Intel Xeon).", "r²SCAN+rVV10 single point (15 atoms, 288 k-points): 27 s on 16 vCPUs (Intel Xeon).", "Together these used 17 vCPU-minutes."]}}